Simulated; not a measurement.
{"formula": "LaScSb", "space_group": "P4/nmm", "property": "plasma frequency and Fermi velocity", "method": {"name": "r²SCAN+rVV10", "program": "The DFT code and BoltzTraP2 26.3.1", "known_error": "In our tests on 28 metals, its plasma frequencies missed the measured ones by 13% in the median and were mostly too high, most of all in the magnets Fe and FeSn, at 1.7 and 2.6 times the measured."}, "notes": ["BoltzTraP2 interpolated the bands from 780 irreducible k-points. The sums over the Fermi surface are at 300 K, without spin–orbit coupling. The plasma frequency is Drude's, unscreened. All electrons are taken to have one mean free path λ, which isn't calculated. Correlations that make electrons heavier are left out.", "These are the figures of the magnetic order that is given, and can change much with that order.", "The remaining notes are on the crystal's structure and ground state.", "r²SCAN+rVV10 can give a metal moments that are too large, or that the real one lacks, and can choose the wrong order."], "caution": "The crystal's structure or ground state is in some doubt; see the notes after the results.", "values": {"plasma_frequency_eV": 2.11, "rms_fermi_velocity_1e5_m_per_s": 3.1, "resistivity_times_mean_free_path_1e-16_ohm_m2": 37.5, "lowest_plasma_frequency_eV": 1.82, "highest_plasma_frequency_eV": 2.24, "resistivity_times_mean_free_path_along_best_axis_1e-16_ohm_m2": 33.3, "resistivity_times_mean_free_path_along_worst_axis_1e-16_ohm_m2": 50.1, "spin_polarisation_of_current_percent": 73}, "structure": {"origin_choice": 2, "cell": {"a": 4.435, "c": 8.655}, "sites": [["La", "2c", 0.25, 0.25, 0.3556], ["Sc", "2a", 0.75, 0.25, 0], ["Sb", "2c", 0.25, 0.25, 0.7602]], "relaxed_in": "r²SCAN+rVV10", "starting_structure": "a calculated one from the Alexandria database"}, "ground_state": {"method": "r²SCAN+rVV10", "program": "dft", "energy_above_hull_meV_per_atom": 7, "magnetic_order": "ferromagnetic", "kind_of_order_is_decided_in_this_method": false}, "notes_on_the_results": {"notes": ["The plasma frequency is 2.24 eV in the ab plane and 1.82 along c, with a root mean square of 2.11.", "The resistivity times λ is 33.3 × 10⁻¹⁶ Ω m² in the ab plane and 50.1 along c, with a harmonic mean of 37.5.", "The mean plasma frequency is 1.96 eV for the majority spin and 0.78 eV for the minority spin, which add in squares. In these sums the two spins have 0.42 and 0.08 states per eV and atom, with root-mean-square velocities of 3.15 and 2.83 × 10⁵ m/s. With one relaxation time, the current's spin polarisation is 73%, in favour of the majority spin.", "The remaining notes are on the crystal's structure and ground state.", "The crystal lies 7 meV per atom above another structure of this formula, one from the Materials Project in space group I4/mmm.", "The magnetic order is undecided, since the lowest states are too close to rank with confidence."]}, "run_times": {"this_property": ["r²SCAN+rVV10 single point with band energies, 7 runs (6 atoms, 512 k-points, spin-polarised): from 13 s (bands at 56 k-points) to 31 s (bands at 780 k-points) on 16 vCPUs (AMD EPYC), summing to 2.4 min.", "BoltzTraP2, band interpolation and Boltzmann transport, 4 runs (6 atoms): from 3 s (8 bands, 56 irreducible k-points) to 8 s (9 bands, 780 irreducible k-points) on 4 vCPUs (Intel Xeon), summing to 19 s.", "Together these used 39 vCPU-minutes."]}}